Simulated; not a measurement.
{"series": "β-hydride elimination, as the top layers change (reaction: CH₂CH(CH₃)₂* → H* + CH₂C(CH₃)₂(g); crystal: Si; face: (001)-2×1; cover of the other sites: H; site: the two atoms of one dimer; other atom's group: H)", "what_changes": "the top layers", "about": "These values are gathered from the members' own records, and the series may have further members that aren't given here. A pair of members is compared in the methods that have both. The methods disagree on it if two put it in opposite orders, each by more than any stated margin, and it's otherwise too close to tell if one is within that margin. Signs are counted likewise. A percentage is null where the mean size is within the margin. Agreement between methods doesn't show that they're right.", "quantities": [{"quantity": "the reaction energy, in eV", "methods_and_checks": [{"for": ["the crystal's own, at the two atoms of one dimer (Si–CH₂CH(CH₃)₂ and Si–H)"], "about": "Plane-wave PAW DFT on slabs in VASP 6.6.1, with no zero-point terms. A learned potential proposed the structures, r²SCAN+rVV10 converged them, and any other method is a single point on those. Too few measurements were found to check this sort of step. Against 2 barriers to ethylene's leaving from ethyl groups on Si(001), with and without Ge, with zero-point terms added and the lowest of our mechanisms for each, r²SCAN+rVV10 was off by 0.06 eV on average (3% of their mean size), and too high in 1. On the same structures the error was 0.17 eV (9%) in HSE06-D3(BJ), 0.16 eV (8%) in rev-vdW-DF2, 0.59 eV (31%) in RPBE. Both references rest on desorption peaks with an assumed prefactor, and are uncertain by about 15%. These checks, and any counts of repeated searches, are from calculations in our DFT code, another code. On our DFT code's structures for 81 cases, VASP's barriers and energies differed from that code's by a mean 0.016 eV in r²SCAN+rVV10 (1.4% of their mean size), by 0.009 eV or less in HSE06-D3(BJ) and RPBE (under 1%), and by 0.031 eV in rev-vdW-DF2 (3%). In the 38 quickest of 64 cases that were repeated whole, r²SCAN+rVV10's values differed by a median 0.013 eV (1%). But three of those searches ended with another path or site, and had values up to fourfold, or 1.5 eV, apart. RPBE has no dispersion term, so can put a state that dispersion binds, as it does a large adsorbed molecule, far too high. The methods' agreement is therefore also counted without it. A value “on a cluster” is a hybrid's on the slab, corrected to the named method on a cluster that is cut from it, and so isn't independent of that hybrid's."}, {"for": ["with its top layer of Ge, at the two atoms of one dimer (Ge–CH₂CH(CH₃)₂ and Ge–H)"], "about": "Plane-wave PAW DFT on slabs in VASP 6.6.1, with no zero-point terms. A learned potential proposed the structures, r²SCAN+rVV10 converged them, and any other method is a single point on those. Too few measurements were found to check this sort of step. Against 2 barriers to ethylene's leaving from ethyl groups on Si(001), with and without Ge, with zero-point terms added and the lowest of our mechanisms for each, r²SCAN+rVV10 was off by 0.06 eV on average (3% of their mean size), and too high in 1. On the same structures the error was 0.17 eV (9%) in HSE06-D3(BJ), 0.16 eV (8%) in rev-vdW-DF2, 0.59 eV (31%) in RPBE. Both references rest on desorption peaks with an assumed prefactor, and are uncertain by about 15%. These checks, and any counts of repeated searches, are from calculations in our DFT code, another code. On our DFT code's structures for 81 cases, VASP's barriers and energies differed from that code's by a mean 0.016 eV in r²SCAN+rVV10 (1.4% of their mean size), by 0.009 eV or less in HSE06-D3(BJ) and RPBE (under 1%), and by 0.031 eV in rev-vdW-DF2 (3%). In the 38 quickest of 64 cases that were repeated whole, r²SCAN+rVV10's values differed by a median 0.013 eV (1%). But three of those searches ended with another path or site, and had values up to fourfold, or 1.5 eV, apart. RPBE has no dispersion term, so can put a state that dispersion binds, as it does a large adsorbed molecule, far too high. The methods' agreement is therefore also counted without it."}], "members": [{"member": "the crystal's own, at the two atoms of one dimer (Si–CH₂CH(CH₃)₂ and Si–H)", "r²SCAN+rVV10": 1.48, "CCSD(T) on a cluster": 1.48, "HSE06-D3(BJ)": 1.6, "rev-vdW-DF2": 1.41, "RPBE": 0.58, "ωB97M-V on a cluster": 1.51}, {"member": "with its top layer of Ge, at the two atoms of one dimer (Ge–CH₂CH(CH₃)₂ and Ge–H)", "r²SCAN+rVV10": 1.37, "HSE06-D3(BJ)": 1.48, "rev-vdW-DF2": 1.26, "RPBE": 0.46}], "agreement": {"margin": 0.03, "all methods but CCSD(T) on a cluster and RPBE and ωB97M-V on a cluster": {"on_each_member's_sign": {"agree": 2, "disagree": 0}, "on_each_pair's_order": {"agree": 1, "disagree": 0}}, "all methods": {"on_each_member's_sign": {"agree": 2, "disagree": 0}, "on_each_pair's_order": {"agree": 1, "disagree": 0}}, "HSE06-D3(BJ) against r²SCAN+rVV10": {"on_each_member's_sign": {"agree": 2, "disagree": 0}, "on_each_pair's_order": {"agree": 1, "disagree": 0}, "mean_difference": 0.115, "mean_absolute_difference_as_percent_of_the_mean_size": 8.1, "mean_absolute_difference_in_changes_between_members_as_percent_of_their_mean_size": 9.1}, "rev-vdW-DF2 against r²SCAN+rVV10": {"on_each_member's_sign": {"agree": 2, "disagree": 0}, "on_each_pair's_order": {"agree": 1, "disagree": 0}, "mean_difference": -0.09, "mean_absolute_difference_as_percent_of_the_mean_size": 6.3, "mean_absolute_difference_in_changes_between_members_as_percent_of_their_mean_size": 36.4}, "RPBE against r²SCAN+rVV10": {"on_each_member's_sign": {"agree": 2, "disagree": 0}, "on_each_pair's_order": {"agree": 1, "disagree": 0}, "mean_difference": -0.905, "mean_absolute_difference_as_percent_of_the_mean_size": 63.5, "mean_absolute_difference_in_changes_between_members_as_percent_of_their_mean_size": 9.1}}}]}